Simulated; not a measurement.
{"formula": "C11H21NO4", "space_group": "P2_1", "property": "spin–orbit splittings at the band edges", "method": {"name": "r²SCAN with spin–orbit coupling", "program": "dft", "known_error": "In our tests on 11 semiconductors with no atom heavier than tellurium, r²SCAN's split-off energies were typically 5% under the measured ones (in Carrier and Wei, arXiv:cond-mat/0403409), while its gaps are usually too narrow, and its spin splittings have had only one test against measurement (Sakano et al., arXiv:1205.3005)."}, "notes": ["The bands, and so the gap, were made self-consistent with spin–orbit coupling, with no atom moved.", "Coordinates of k are in the reciprocal axes of the conventional cell.", "The remaining notes are on the crystal's structure and ground state.", "In a crystal of molecules, the gap in r²SCAN+rVV10 was typically 35 to 45% narrower than by G₀W₀ in our tests."], "structure": {"cell": {"a": 5.638, "b": 11.832, "c": 8.924, "beta": 106.82}, "sites": [["C", "2a", 0.0144, 0, 0.106], ["C", "2a", 0.0446, 0.6819, 0.0431], ["C", "2a", 0.0519, 0.0618, 0.9656], ["C", "2a", 0.1148, 0.5155, 0.3154], ["C", "2a", 0.3151, 0.3452, 0.672], ["C", "2a", 0.3221, 0.0574, 0.9686], ["C", "2a", 0.3254, 0.4537, 0.5822], ["C", "2a", 0.3626, 0.2335, 0.4445], ["C", "2a", 0.3633, 0.3416, 0.3523], ["C", "2a", 0.3775, 0.873, 0.6563], ["C", "2a", 0.4594, 0.2519, 0.6199], ["H", "2a", 0.0182, 0.7255, 0.1443], ["H", "2a", 0.0581, 0.2269, 0.0624], ["H", "2a", 0.092, 0.915, 0.114], ["H", "2a", 0.0797, 0.1519, 0.4894], ["H", "2a", 0.103, 0.0471, 0.2126], ["H", "2a", 0.1225, 0.3192, 0.653], ["H", "2a", 0.1827, 0.4936, 0.9048], ["H", "2a", 0.1519, 0.7638, 0.7076], ["H", "2a", 0.24, 0.6837, 0.0476], ["H", "2a", 0.2077, 0.519, 0.609], ["H", "2a", 0.2521, 0.3262, 0.2324], ["H", "2a", 0.2406, 0.8698, 0.5404], ["H", "2a", 0.3538, 0.1053, 0.8721], ["H", "2a", 0.3798, 0.9699, 0.9616], ["H", "2a", 0.3929, 0.3614, 0.7972], ["H", "2a", 0.344, 0.7739, 0.3506], ["H", "2a", 0.3843, 0.9604, 0.6979], ["H", "2a", 0.4342, 0.0952, 0.078], ["H", "2a", 0.4493, 0.1724, 0.6802], ["H", "2a", 0.482, 0.1733, 0.407], ["H", "2a", 0.5166, 0.4856, 0.6169], ["O", "2a", 0.0201, 0.5985, 0.359], ["O", "2a", 0.1022, 0.4943, 0.1664], ["O", "2a", 0.1141, 0.1908, 0.4009], ["O", "2a", 0.3102, 0.7993, 0.7618], ["N", "2a", 0.2457, 0.4345, 0.4129]], "relaxed_in": "r²SCAN+rVV10", "starting_structure": "a measured one from the Crystallography Open Database"}, "values": {"r²SCAN_gap_without_the_coupling_eV": 5.61, "r²SCAN_gap_with_the_coupling_eV": 5.61, "valence_top_at": "near k = (0.42, 0.08, −0.5)", "conduction_bottom_at": "Γ", "valence_spin_splitting_meV": 1, "conduction_spin_splitting_meV": 0, "conduction_spin_splitting_coefficient_α_eV_Å": "under 0.05"}, "ground_state": {"method": "r²SCAN+rVV10", "program": "dft", "energy_above_hull_meV_per_atom": 119, "magnetic_order": "none"}, "notes_on_the_results": {"notes": ["Without the coupling, neither edge is a threefold level that lies clear of the other bands, so no split-off energy is given.", "Spins at the valence edge: the band's two branches lie within 1 meV of each other. The edge lies 0.107 Å⁻¹ from the zone-boundary point k = (0.5, 0, −0.5), where time reversal makes them meet, and 3.5 meV higher than the band there. That is more than the splitting, so the edge has been moved by something else, and no linear coefficient describes it.", "Spins at the conduction edge: the band's two branches lie within 1 meV of each other. Near Γ they have no splitting that is linear in k, or one with a coefficient under 0.05 eV Å.", "The remaining notes are on the crystal's structure and ground state.", "Its volume ends 6% smaller than in the measured structure from which it began. The calculation leaves out thermal and zero-point expansion."]}, "run_times": {"this_property": ["r²SCAN single point, 2 runs (74 atoms): 15 s (24 k-points) and 43 s (84 k-points) on 16 vCPUs (Intel Xeon).", "r²SCAN single point with band energies, 2 runs (74 atoms, 24 k-points): 19 s (bands at 25 k-points) and 40 s (bands at 75 k-points) on 16 vCPUs.", "r²SCAN+SOC single point with band energies (74 atoms, 24 k-points, with a search for the band edges over many further k-points): 6.8 min on 16 vCPUs (Intel Xeon).", "Together these used 2.3 vCPU-hours."]}}